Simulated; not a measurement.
{"formula": "BiF5", "space_group": "I4/m", "property": "orbital make-up of the electronic states", "method": {"name": "r²SCAN+rVV10, with Löwdin's projections of the states", "program": "our DFT code", "known_error": "In our tests on 61 crystals, our DFT code and VASP agreed within 0.05 eV on a centre and 1 point on a share nine times in ten, but another choice of orbitals often changes a share by 10 to 60% of itself, and typically moves a centre by 0.1 eV, or by 0.3 for an early metal's d and 0.7 for a metal's p."}, "notes": ["Our DFT code projects the states on free atoms' orbitals, made orthogonal by Löwdin's method, and our own script averages over energy, so counts and shares are approximate.", "A shell's centre is the mean energy of the middle 80% of its filled states, over all its element's atoms, and its marks are the means around their 10% and 90% points. Its count includes its share of the bonds, so a formally empty shell has one too.", "What a shell has below the lowest energy that is counted, as in the 2s bands of N, O and F, is left out, so its count can be short.", "Energies are from the valence-band top, and states are counted down to −12 eV, or −17 for Bi 6s. A shell may have gaps between its marks, so its centre is a mean and needn't be a level. Weight in a distant band can pull a mark far out, and the centre too.", "The shares of the highest filled and the lowest empty state are means over any states that are degenerate with them. Those within 0.3 eV can differ, since a flatter band nearby can outweigh that state.", "The rest of the states lies in shells that aren't named, such as most elements' outer s, or in no orbital, as between the atoms.", "These states are calculated without spin–orbit coupling, which would split Bi 6p.", "The remaining notes are on the crystal's structure and ground state.", "The gap of a halide in r²SCAN+rVV10 is typically 25 to 35% too narrow, by our tests."], "caution": "The crystal's structure or ground state is in some doubt; see the notes after the results.", "values": {"filled_shells": {"Bi 6s": {"electrons_per_atom": 0.9, "centre_eV": -7.77, "lower_mark_eV": -8.4, "upper_mark_eV": -6.2}, "Bi 6p": {"electrons_per_atom": 0.8, "centre_eV": -3.17, "lower_mark_eV": -4.8, "upper_mark_eV": -1.5}, "F 2p": {"electrons_per_atom": 5.5, "centre_eV": -1.3, "lower_mark_eV": -3.6, "upper_mark_eV": -0.2}}, "shares_within_0.3_eV_of_the_valence_band_top_percent": {"F 2p": 99, "the rest": 1}, "shares_within_0.3_eV_of_the_conduction_band_bottom_percent": {"F 2p": 57, "Bi 6s": 38, "Bi 6p": 1, "the rest": 4}, "shares_of_the_highest_filled_state_percent": {"F 2p": 99, "the rest": 1}, "shares_of_the_lowest_empty_state_percent": {"F 2p": 56, "Bi 6s": 39, "the rest": 4}}, "structure": {"cell": {"a": 6.29, "c": 4.26}, "sites": [["Bi", "2a", 0, 0, 0], ["F", "2b", 0, 0, 0.5], ["F", "8h", 0.1019, 0.2954, 0]], "relaxed_in": "r²SCAN+rVV10", "starting_structure": "a measured one from the Crystallography Open Database"}, "ground_state": {"method": "r²SCAN+rVV10", "program": "our DFT code", "energy_above_hull_meV_per_atom": 0, "magnetic_order": "none"}, "notes_on_the_results": {"notes": ["The remaining notes are on the crystal's structure and ground state.", "Its volume ends 8% smaller than in the measured structure from which it began. The calculation leaves out thermal and zero-point expansion.", "Learned potentials relaxed some other structures of this formula and put them higher, and DFT didn't calculate them, so one may still be lower."]}, "run_times": {"this_property": ["Our DFT code, r²SCAN+rVV10 single point with density of states (6 atoms, 7×7×7 k-mesh, 16×16×16 k-mesh for the density of states): 15 s on 16 vCPUs (AMD EPYC)."]}}